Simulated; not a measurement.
{"material": "F-43m ZnTe(100) on Ia-3 AgSbF₆(100)", "family": "junctions of semiconductors and insulators", "design": {"substrate": "AgSbF6", "film": "ZnTe", "fit": 1}, "method": "One abrupt interface between two stoichiometric slabs in vacuum, at 0 K, with the film strained to the substrate. Indices are on the axes of each space group's standard setting. Each crystal was relaxed beforehand in r²SCAN+rVV10 in VASP. The learned potential PET-MAD ranked its faces and endings, and with D3 chose the arrangement, and but for magnetic metals and some other magnets set the film's thinning and inner displacements and each slab's far face, which DFT holds as they are. r²SCAN+rVV10 in our DFT code (PAW, 480 eV, dipole correction) relaxed up to 6 Å on each side of the interface, and the same atoms of each slab alone, for up to three pairs of endings. The values are those of the pair with the highest work of separation less the cost of its two cuts, which is the potential's less what the bare slabs gain in DFT. Band edges are those of the unstrained bulk crystals in HSE06, plus any spin–orbit shift from r²SCAN in VASP, lined up by the atoms' potentials in each slab's middle, and followed to the interface along any field there.", "check_against_measurements": {"summary": "The valence offsets were compared with published measurements on 103 pairs, whatever face was measured, and the conduction offsets on 40, many of them derived from measured gaps. They were 0.91 and 0.93 eV off (root mean square). Half of the valence offsets were within 0.38 eV, but 19 missed by over 1 eV, and the worst by 3.9 eV. Sorted afterwards, those with a face that is said to be made neutral by a partly filled plane, or with a warning of a field, did no better than predicting no change, and those with a gap of over 6 eV were about 1.2 eV off. The work and the dipole are unchecked. About a fifth of the library was added after this comparison: most of its magnets, ordered alloys and semimetals, every crystal of over 24 atoms, and those with Pr, Nd or a noble gas.", "properties": {"valence offset": {"bar": "missed, with a mean error in a change of 0.92 eV, against a bar of 0.35 and 1.76 for predicting no change", "least_change_taken_as_resolved": "0.95 eV"}, "conduction offset": {"bar": "missed, with a mean error in a change of 0.70 eV, against a bar of 0.35 and 1.42 for predicting no change", "least_change_taken_as_resolved": "0.95 eV"}}}, "known_limit": "Our DFT code often warns that a k-mesh, which is shifted off Γ, lacks the crystal's symmetry. For 107 bulk crystals with that warning, the HSE06 gaps were within 0.1 eV of VASP's. Its effect on the slabs is untested.", "warnings": ["Only those faces of AgSbF₆ that have small cells were tried, so it may have one of lower energy.", "Nothing tests how far the two crystals would react in time, or whether this interface could be grown. Other faces, endings or oxygen contents can give very different values."], "caution": "Some of these results are doubtful; see the notes after them.", "substrate": {"formula": "AgSbF6", "space_group": "Ia-3", "lattice_lengths_A": [9.587, 9.587, 9.587], "face": "(100)", "cells_in_the_ending": 1, "outer_planes_before_relaxing": "Ag₂, F₄ at 1.0 Å, F₄ at 1.3 Å, F₄ at 1.8 Å (the cut goes through a plane of Ag₄, and leaves it partly filled, with Ag₂)", "on_the_relaxed_bare_face": "each element's outermost atom lies at a depth of 0.0 Å for Ag, 0.0 Å for F and 1.5 Å for Sb", "hse06_gap_eV": 3.34, "r2scan_rvv10_gap_without_spin_orbit_coupling_eV": 2.0, "spin_orbit_coupling_included": true, "bare_ionisation_energy_eV": 8.25, "bare_electron_affinity_eV": 4.92}, "film": {"formula": "ZnTe", "space_group": "F-43m", "lattice_lengths_A": [6.085, 6.085, 6.085], "face": "(100)", "cells_in_the_ending": 2, "outer_planes_before_relaxing": "Zn, Te₂ at 1.5 Å", "on_the_relaxed_bare_face": "each element's outermost atom lies at a depth of 0.0 Å for Zn and 0.0 Å for Te", "note": "The lattice lengths are the unstrained crystal's, and the bare levels the strained film's.", "hse06_gap_eV": 2.03, "r2scan_rvv10_gap_without_spin_orbit_coupling_eV": 1.83, "spin_orbit_coupling_included": true, "bare_ionisation_energy_eV": 5.17, "bare_electron_affinity_eV": 3.14}, "fit": "10 cells of ZnTe(100) on 2 of AgSbF₆(100), with [012] along [01-1], in 183.8 Å² and 376 atoms; the film is strained by −0.4% and −0.4% in the plane and +0.5% along its normal", "values": {"valence_offset_eV": 2.51, "conduction_offset_eV": 1.21, "work_of_separation_J_per_m2": 0.66, "shortest_distance_across_A": 2.05, "interface_dipole_eV": -0.57, "alignment": "staggered (type II), with the lower conduction edge in AgSbF₆ and the higher valence edge in ZnTe"}, "standard_errors": {}, "definitions": {"valence_offset_eV": "The film's valence edge less the substrate's.", "conduction_offset_eV": "The film's conduction edge less the substrate's.", "work_of_separation_J_per_m2": "The energy to part the interface into two relaxed slabs, with the film still strained.", "shortest_distance_across_A": "The shortest distance between an atom of the substrate and one of the film.", "interface_dipole_eV": "How far joining raises the film's levels against the substrate's, from where a common vacuum level puts them."}, "search": ["the learned potential PET-MAD, with D3's dispersion, relaxed 64 placings of 2 pairs of endings, and has a work of separation of 0.70 J/m² for this one", "AgSbF₆ ends, before relaxing and in one cell of its face, in Ag₂, F₄ at 1.0 Å, F₄ at 1.3 Å, F₄ at 1.8 Å (the cut goes through a plane of Ag₄, and leaves it partly filled, with Ag₂)", "ZnTe(100) is made neutral by a partly filled outer plane, and ends, before relaxing and in 2 cells of its face, in Zn, Te₂ at 1.5 Å"], "other_endings": ["in the same DFT with ZnTe ending in Te, Zn₂ at 1.5 Å, which ranks 0.53 J/m² behind: valence offset +0.67 eV, conduction offset −0.63 eV, dipole −1.41 eV and work of separation 0.37 J/m², with a bare ionisation energy of 6.17 eV for ZnTe and Te–Ag nearest across (its joined cell's furthest atom, of Ag, moved 0.83 Å)"], "bonding": "shortest distance across 2.05 Å (Zn–F, the film's atom first); contacts within 1.17 times their covalent radii and 0.7 Å of both atoms' shortest: Zn–F 1.1 per nm² at 2.05–2.08 Å, Te–Ag 4.4 per nm² at 2.61–2.88 Å, Zn–Ag 1.1 per nm² at 2.84–2.90 Å", "structure": {"cell_A": [[9.587, 9.587, 0.0], [-9.587, 9.587, 0.0], [0.0, 0.0, 50.4]], "symbols": "Ag Ag F F F F F F F F F F F F Sb Sb Sb Sb F F F F F F F F F F F F Ag Ag Ag Ag F F F F F F F F F F F F Sb Sb Sb Sb F F F F F F F F F F F F Ag Ag Ag Ag F F F F F F F F F F F F Sb Sb Sb Sb F F F F F F F F F F F F Ag Ag Ag Ag F F F F F F F F F F F F Sb Sb Sb Sb F F F F F F F F F F F F Ag Ag Ag Ag F F F F F F F F F F F F Sb Sb Sb Sb F F F F F F F F F F F F Ag Ag Ag Ag F F F F F F F F F F F F Sb Sb Sb Sb F F F F F F F F F F F F Ag Ag Ag Ag F F F F F F F F F F F F Sb Sb Sb Sb F F F F F F F F F F F F Ag Ag Ag Ag F F F F F F F F F F F F Sb Sb Sb Sb F F F F F F F F F F F F Ag Ag Zn Te Te Zn Zn Te Te Zn Zn Te Te Zn Zn Te Te Zn Zn Te Te Zn Zn Te Te Zn Zn Te Te Zn Zn Te Te Zn Zn Te Te Zn Zn Te Te Zn Zn Te Te Zn Zn Te Te Zn Zn Te Te Zn Zn Te Te Zn Zn Te Te Zn Zn Te Te Zn Zn Te Te Zn Zn Te Te Zn Zn Te Te Zn Zn Te Te Zn Zn Te Te Zn Zn Te Te Zn Zn Te Te Zn Zn Te Te Zn Zn Te Te Zn Zn Te Te Zn Zn Te Te Zn Zn Te Te Zn Zn Te Te Zn Zn Te Te Zn", "substrate_atoms": 256, "positions_from_the_learned_potential_A": [[-2.3, 16.4, 7.54], [-2.5, 12.35, 7.52], [-1.01, 14.11, 7.48], [-5.99, 10.11, 7.56], [-3.78, 14.64, 7.47], [1.2, 9.05, 7.56], [0.63, 6.43, 7.96], [-0.43, 11.18, 7.78], [5.22, 7.99, 7.77], [-5.43, 12.72, 7.97], [1.48, 3.79, 8.29], [3.31, 5.79, 8.3], [8.22, 8.74, 8.19], [-3.43, 10.42, 8.19], [0.16, 4.93, 8.98], [4.63, 4.65, 8.97], [0.11, 0.15, 8.91], [-4.9, 9.43, 8.9], [-1.32, 15.53, 9.67], [-3.46, 13.23, 9.65], [-8.08, 10.77, 9.67], [3.3, 8.4, 9.67], [-0.59, 13.05, 9.94], [0.47, 8.28, 10.09], [-5.26, 10.89, 10.09], [5.38, 6.12, 9.94], [1.2, 5.43, 10.48], [5.91, 8.8, 10.24], [3.61, 4.16, 10.49], [-1.11, 10.37, 10.25], [-6.97, 11.8, 11.53], [2.18, 7.37, 11.54], [7.02, 7.06, 11.49], [-2.24, 12.1, 11.48], [3.7, 9.0, 12.39], [-1.09, 14.97, 12.39], [-8.49, 10.17, 12.39], [-3.7, 13.79, 12.39], [-4.21, 11.03, 12.74], [4.21, 6.24, 12.74], [0.59, 3.35, 12.74], [-0.59, 17.73, 12.74], [6.24, 8.49, 13.24], [-1.44, 10.68, 13.24], [3.35, 3.7, 13.24], [1.44, 5.89, 13.24], [-4.79, 9.59, 13.83], [0.0, 0.0, 13.83], [4.79, 4.79, 13.83], [0.0, 4.79, 13.83], [-6.24, 10.68, 14.42], [1.44, 8.49, 14.42], [-3.35, 15.47, 14.42], [-1.44, 13.29, 14.42], [4.21, 8.15, 14.93], [-4.21, 12.94, 14.93], [-0.59, 15.82, 14.93], [0.59, 1.44, 14.93], [-3.7, 10.17, 15.27], [1.09, 4.21, 15.27], [8.49, 9.0, 15.27], [3.7, 5.38, 15.27], [-2.4, 16.78, 16.23], [-2.4, 11.98, 16.23], [-7.19, 11.98, 16.23], [2.4, 7.19, 16.23], [-1.09, 13.79, 17.18], [-5.89, 10.17, 17.18], [-3.7, 14.97, 17.18], [1.09, 9.0, 17.18], [0.59, 6.24, 17.53], [-0.59, 11.03, 17.53], [5.38, 8.15, 17.53], [-5.38, 12.94, 17.53], [1.44, 3.7, 18.04], [3.35, 5.89, 18.04], [8.15, 8.49, 18.04], [-3.35, 10.68, 18.04], [0.0, 4.79, 18.63], [4.79, 4.79, 18.63], [0.0, 0.0, 18.63], [-4.79, 9.59, 18.63], [-1.44, 15.47, 19.21], [-3.35, 13.29, 19.21], [-8.15, 10.68, 19.21], [3.35, 8.49, 19.21], [-0.59, 12.94, 19.72], [0.59, 8.15, 19.72], [-5.38, 11.03, 19.72], [5.38, 6.24, 19.72], [1.09, 5.38, 20.07], [5.89, 9.0, 20.07], [3.7, 4.21, 20.07], [-1.09, 10.17, 20.07], [2.35, 2.48, 20.91], [2.39, 7.17, 20.97], [-2.43, 16.73, 21.03], [-2.45, 11.9, 20.92], [3.71, 9.01, 22.02], [-1.15, 14.86, 22.12], [-8.53, 10.2, 21.9], [-3.66, 13.83, 21.89], [-4.1, 11.06, 22.42], [4.24, 6.34, 22.26], [0.52, 3.21, 22.29], [-0.63, 17.68, 22.34], [6.25, 8.58, 22.91], [-1.42, 10.5, 22.87], [3.42, 3.75, 22.79], [1.37, 5.78, 22.85], [-4.74, 9.64, 23.51], [0.06, 19.11, 23.35], [4.85, 4.88, 23.31], [-0.07, 4.66, 23.37], [-6.12, 10.76, 24.15], [1.52, 8.34, 23.94], [-3.33, 15.5, 23.99], [-1.38, 13.2, 24.3], [4.27, 8.2, 24.61], [-4.08, 12.99, 24.39], [-0.44, 15.7, 24.62], [0.82, 1.28, 24.54], [-3.62, 10.38, 24.98], [1.01, 4.05, 24.83], [-0.66, 18.47, 25.0], [3.74, 5.48, 24.75], [2.46, 4.44, 26.74], [2.26, 7.25, 25.94], [-2.3, 6.81, 7.54], [-2.5, 2.76, 7.52], [-1.01, 4.52, 7.48], [3.6, 10.11, 7.56], [-3.78, 5.05, 7.47], [-8.39, 9.05, 7.56], [0.63, 16.02, 7.96], [-0.43, 1.59, 7.78], [-4.37, 7.99, 7.77], [4.16, 12.72, 7.97], [1.48, 13.38, 8.29], [3.31, 15.38, 8.3], [-1.36, 8.74, 8.19], [6.16, 10.42, 8.19], [0.16, 14.51, 8.98], [4.63, 14.24, 8.97], [0.11, 9.74, 8.91], [4.69, 9.43, 8.9], [-1.32, 5.94, 9.67], [-3.46, 3.64, 9.65], [1.5, 10.77, 9.67], [-6.29, 8.4, 9.67], [-0.59, 3.46, 9.94], [0.47, 17.87, 10.09], [4.33, 10.89, 10.09], [-4.2, 6.12, 9.94], [1.2, 15.01, 10.48], [-3.68, 8.8, 10.24], [3.61, 13.75, 10.49], [8.48, 10.37, 10.25], [2.61, 11.8, 11.53], [2.18, 16.96, 11.54], [-2.57, 7.06, 11.49], [-2.24, 2.51, 11.48], [-5.89, 9.0, 12.39], [-1.09, 5.38, 12.39], [1.09, 10.17, 12.39], [-3.7, 4.21, 12.39], [5.38, 11.03, 12.74], [-5.38, 6.24, 12.74], [0.59, 12.94, 12.74], [-0.59, 8.15, 12.74], [-3.35, 8.49, 13.24], [8.15, 10.68, 13.24], [3.35, 13.29, 13.24], [1.44, 15.47, 13.24], [4.79, 9.59, 13.83], [0.0, 9.59, 13.83], [4.79, 14.38, 13.83], [0.0, 14.38, 13.83], [3.35, 10.68, 14.42], [-8.15, 8.49, 14.42], [-3.35, 5.89, 14.42], [-1.44, 3.7, 14.42], [-5.38, 8.15, 14.93], [5.38, 12.94, 14.93], [-0.59, 6.24, 14.93], [0.59, 11.03, 14.93], [5.89, 10.17, 15.27], [1.09, 13.79, 15.27], [-1.09, 9.0, 15.27], [3.7, 14.97, 15.27], [-2.4, 7.19, 16.23], [-2.4, 2.4, 16.23], [2.4, 11.98, 16.23], [2.4, 16.78, 16.23], [-1.09, 4.21, 17.18], [3.7, 10.17, 17.18], [-3.7, 5.38, 17.18], [-8.49, 9.0, 17.18], [0.59, 15.82, 17.53], [-0.59, 1.44, 17.53], [-4.21, 8.15, 17.53], [4.21, 12.94, 17.53], [1.44, 13.29, 18.04], [3.35, 15.47, 18.04], [-1.44, 8.49, 18.04], [6.24, 10.68, 18.04], [0.0, 14.38, 18.63], [4.79, 14.38, 18.63], [0.0, 9.59, 18.63], [4.79, 9.59, 18.63], [-1.44, 5.89, 19.21], [-3.35, 3.7, 19.21], [1.44, 10.68, 19.21], [-6.24, 8.49, 19.21], [-0.59, 3.35, 19.72], [0.59, 17.73, 19.72], [4.21, 11.03, 19.72], [-4.21, 6.24, 19.72], [1.09, 14.97, 20.07], [-3.7, 9.0, 20.07], [3.7, 13.79, 20.07], [8.49, 10.17, 20.07], [2.25, 12.11, 20.89], [-7.16, 7.18, 21.02], [-2.47, 7.17, 21.04], [7.19, 11.97, 20.99], [-5.8, 9.05, 22.05], [-1.14, 5.31, 21.95], [1.13, 10.03, 21.91], [-3.68, 4.29, 21.99], [5.43, 11.12, 22.4], [-5.39, 6.29, 22.41], [0.46, 12.77, 22.39], [-0.58, 7.98, 22.34], [-3.28, 8.54, 23.01], [8.18, 10.64, 23.0], [3.33, 13.34, 22.75], [1.44, 15.3, 22.82], [4.79, 9.66, 23.43], [0.06, 9.44, 23.35], [4.77, 14.38, 23.43], [0.0, 14.25, 23.5], [3.36, 10.67, 24.11], [-7.98, 8.43, 23.69], [-3.47, 5.86, 24.22], [-1.51, 3.65, 24.05], [-5.33, 8.24, 24.65], [5.27, 12.91, 24.48], [-0.69, 6.15, 24.48], [0.67, 10.85, 24.43], [5.77, 10.15, 25.05], [1.21, 13.56, 24.85], [-0.87, 8.76, 24.93], [3.56, 15.0, 24.87], [1.53, 11.76, 26.47], [1.95, 16.98, 25.7], [6.59, 12.48, 42.93], [0.02, 18.48, 42.88], [1.68, 2.63, 42.89], [7.55, 9.59, 41.29], [-0.11, 3.84, 41.29], [-1.09, 1.93, 39.75], [-6.81, 9.59, 39.75], [6.6, 12.47, 38.22], [0.85, 0.97, 38.22], [-0.11, 18.22, 36.69], [1.8, 2.88, 36.69], [7.56, 9.59, 35.16], [-0.11, 3.84, 35.16], [-1.07, 1.92, 33.63], [-6.82, 9.59, 33.63], [6.6, 12.47, 32.11], [0.85, 0.97, 32.11], [-0.13, 18.25, 30.62], [1.78, 2.89, 30.56], [7.59, 9.58, 28.95], [-0.24, 3.68, 29.06], [-1.4, 2.06, 27.4], [-6.74, 9.52, 27.47], [0.72, 0.98, 26.62], [0.84, 10.56, 42.93], [3.85, 6.98, 42.88], [5.51, 10.3, 42.89], [1.8, 7.68, 41.29], [3.72, 11.51, 41.29], [2.75, 9.6, 39.75], [6.61, 7.67, 39.75], [0.85, 10.55, 38.22], [4.68, 8.64, 38.22], [3.72, 6.72, 36.69], [5.64, 10.55, 36.69], [1.8, 7.68, 35.16], [3.72, 11.51, 35.16], [2.76, 9.59, 33.63], [6.6, 7.68, 33.63], [0.85, 10.55, 32.11], [4.68, 8.64, 32.11], [3.75, 6.7, 30.55], [5.7, 10.51, 30.62], [1.8, 7.75, 29.17], [3.8, 11.6, 29.2], [2.84, 9.63, 27.57], [6.96, 7.51, 27.43], [5.08, 8.87, 26.57], [-1.08, 16.31, 42.93], [1.93, 12.73, 42.88], [-5.99, 6.46, 42.89], [-0.12, 13.43, 41.29], [1.81, 17.26, 41.29], [0.83, 15.35, 39.75], [4.69, 13.42, 39.75], [-1.07, 16.31, 38.22], [2.76, 14.39, 38.22], [1.8, 12.47, 36.69], [-5.87, 6.72, 36.69], [-0.11, 13.43, 35.16], [1.8, 17.26, 35.16], [0.85, 15.35, 33.63], [4.68, 13.43, 33.63], [-1.07, 16.31, 32.11], [2.76, 14.39, 32.11], [1.76, 12.48, 30.59], [-5.83, 6.71, 30.61], [-0.23, 13.35, 29.05], [1.84, 17.33, 29.15], [0.74, 15.45, 27.65], [4.94, 13.24, 27.56], [2.89, 14.43, 26.79], [2.76, 4.81, 42.93], [-3.82, 10.81, 42.88], [-2.16, 14.13, 42.89], [-5.87, 11.51, 41.29], [5.64, 5.76, 41.29], [-4.92, 13.43, 39.75], [-1.06, 11.5, 39.75], [2.76, 4.8, 38.22], [-2.99, 12.47, 38.22], [-3.95, 10.55, 36.69], [-2.03, 14.39, 36.69], [-5.87, 11.51, 35.16], [5.64, 5.76, 35.16], [-4.91, 13.43, 33.63], [-1.07, 11.51, 33.63], [2.76, 4.8, 32.11], [-2.99, 12.47, 32.11], [-3.93, 10.52, 30.61], [-2.05, 14.4, 30.61], [-5.86, 11.45, 29.11], [5.71, 5.81, 28.97], [-4.77, 13.29, 27.63], [-1.08, 11.46, 27.45], [-3.09, 12.14, 25.96], [-4.91, 8.64, 42.93], [-1.9, 5.06, 42.88], [-0.24, 8.38, 42.89], [-3.95, 5.76, 41.29], [-2.03, 9.59, 41.29], [-3.0, 7.68, 39.75], [0.86, 5.75, 39.75], [-4.91, 8.64, 38.22], [-1.07, 6.72, 38.22], [-2.03, 4.8, 36.69], [-0.11, 8.64, 36.69], [-3.95, 5.76, 35.16], [-2.03, 9.59, 35.16], [-2.99, 7.68, 33.63], [0.85, 5.76, 33.63], [-4.91, 8.64, 32.11], [-1.07, 6.72, 32.11], [-2.04, 4.82, 30.61], [-0.18, 8.69, 30.59], [-3.94, 5.74, 29.0], [-2.1, 9.51, 28.96], [-3.37, 7.79, 27.46], [0.5, 5.99, 27.68], [-1.36, 7.09, 26.12]], "relaxed_positions_A": [[-2.3, 16.4, 7.54], [-2.5, 12.35, 7.52], [-1.01, 14.11, 7.48], [-5.99, 10.11, 7.56], [-3.78, 14.64, 7.47], [1.2, 9.05, 7.56], [0.63, 6.43, 7.96], [-0.43, 11.18, 7.78], [5.22, 7.99, 7.77], [-5.43, 12.72, 7.97], [1.48, 3.79, 8.29], [3.31, 5.79, 8.3], [8.22, 8.74, 8.19], [-3.43, 10.42, 8.19], [0.16, 4.93, 8.98], [4.63, 4.65, 8.97], [0.11, 0.15, 8.91], [-4.9, 9.43, 8.9], [-1.32, 15.53, 9.67], [-3.46, 13.23, 9.65], [-8.08, 10.77, 9.67], [3.3, 8.4, 9.67], [-0.59, 13.05, 9.94], [0.47, 8.28, 10.09], [-5.26, 10.89, 10.09], [5.38, 6.12, 9.94], [1.2, 5.43, 10.48], [5.91, 8.8, 10.24], [3.61, 4.16, 10.49], [-1.11, 10.37, 10.25], [-6.97, 11.8, 11.53], [2.18, 7.37, 11.54], [7.02, 7.06, 11.49], [-2.24, 12.1, 11.48], [3.7, 9.0, 12.39], [-1.09, 14.97, 12.39], [-8.49, 10.17, 12.39], [-3.7, 13.79, 12.39], [-4.21, 11.03, 12.74], [4.21, 6.24, 12.74], [0.59, 3.35, 12.74], [-0.59, 17.73, 12.74], [6.24, 8.49, 13.24], [-1.44, 10.68, 13.24], [3.35, 3.7, 13.24], [1.44, 5.89, 13.24], [-4.79, 9.59, 13.83], [0.0, 0.0, 13.83], [4.79, 4.79, 13.83], [0.0, 4.79, 13.83], [-6.24, 10.68, 14.42], [1.44, 8.49, 14.42], [-3.35, 15.47, 14.42], [-1.44, 13.29, 14.42], [4.21, 8.15, 14.93], [-4.21, 12.94, 14.93], [-0.59, 15.82, 14.93], [0.59, 1.44, 14.93], [-3.7, 10.17, 15.27], [1.09, 4.21, 15.27], [8.49, 9.0, 15.27], [3.7, 5.38, 15.27], [-2.4, 16.78, 16.23], [-2.4, 11.98, 16.23], [-7.19, 11.98, 16.23], [2.4, 7.19, 16.23], [-1.09, 13.79, 17.18], [-5.89, 10.17, 17.18], [-3.7, 14.97, 17.18], [1.09, 9.0, 17.18], [0.59, 6.24, 17.53], [-0.59, 11.03, 17.53], [5.38, 8.15, 17.53], [-5.38, 12.94, 17.53], [1.44, 3.7, 18.04], [3.35, 5.89, 18.04], [8.15, 8.49, 18.04], [-3.35, 10.68, 18.04], [0.0, 4.79, 18.63], [4.79, 4.79, 18.63], [0.0, 0.0, 18.63], [-4.79, 9.59, 18.63], [-1.44, 15.47, 19.21], [-3.35, 13.29, 19.21], [-8.15, 10.68, 19.21], [3.35, 8.49, 19.21], [-0.59, 12.94, 19.72], [0.59, 8.15, 19.72], [-5.38, 11.03, 19.72], [5.38, 6.24, 19.72], [1.09, 5.38, 20.07], [5.89, 9.0, 20.07], [3.7, 4.21, 20.07], [-1.09, 10.17, 20.07], [2.47, 2.33, 21.07], [2.32, 7.23, 21.07], [-2.47, 16.69, 21.12], [-2.3, 12.02, 21.09], [3.73, 9.05, 22.0], [-1.16, 14.77, 22.02], [-8.5, 10.08, 21.96], [-3.7, 13.87, 21.86], [-4.14, 11.12, 22.36], [4.23, 6.35, 22.22], [0.57, 3.2, 22.27], [-0.61, 17.61, 22.34], [6.23, 8.61, 22.91], [-1.41, 10.5, 22.87], [3.42, 3.79, 22.81], [1.38, 5.74, 22.87], [-4.74, 9.72, 23.49], [0.06, 19.02, 23.41], [4.85, 4.92, 23.31], [-0.05, 4.61, 23.37], [-6.13, 10.83, 24.1], [1.51, 8.31, 23.93], [-3.3, 15.55, 23.91], [-1.42, 13.16, 24.2], [4.2, 8.24, 24.58], [-4.08, 13.05, 24.4], [-0.54, 15.68, 24.52], [0.8, 1.23, 24.55], [-3.63, 10.44, 24.93], [0.99, 3.98, 24.82], [-0.79, 18.45, 24.99], [3.78, 5.56, 24.74], [2.48, 4.55, 26.72], [2.25, 7.33, 26.05], [-2.3, 6.81, 7.54], [-2.5, 2.76, 7.52], [-1.01, 4.52, 7.48], [3.6, 10.11, 7.56], [-3.78, 5.05, 7.47], [-8.39, 9.05, 7.56], [0.63, 16.02, 7.96], [-0.43, 1.59, 7.78], [-4.37, 7.99, 7.77], [4.16, 12.72, 7.97], [1.48, 13.38, 8.29], [3.31, 15.38, 8.3], [-1.36, 8.74, 8.19], [6.16, 10.42, 8.19], [0.16, 14.51, 8.98], [4.63, 14.24, 8.97], [0.11, 9.74, 8.91], [4.69, 9.43, 8.9], [-1.32, 5.94, 9.67], [-3.46, 3.64, 9.65], [1.5, 10.77, 9.67], [-6.29, 8.4, 9.67], [-0.59, 3.46, 9.94], [0.47, 17.87, 10.09], [4.33, 10.89, 10.09], [-4.2, 6.12, 9.94], [1.2, 15.01, 10.48], [-3.68, 8.8, 10.24], [3.61, 13.75, 10.49], [8.48, 10.37, 10.25], [2.61, 11.8, 11.53], [2.18, 16.96, 11.54], [-2.57, 7.06, 11.49], [-2.24, 2.51, 11.48], [-5.89, 9.0, 12.39], [-1.09, 5.38, 12.39], [1.09, 10.17, 12.39], [-3.7, 4.21, 12.39], [5.38, 11.03, 12.74], [-5.38, 6.24, 12.74], [0.59, 12.94, 12.74], [-0.59, 8.15, 12.74], [-3.35, 8.49, 13.24], [8.15, 10.68, 13.24], [3.35, 13.29, 13.24], [1.44, 15.47, 13.24], [4.79, 9.59, 13.83], [0.0, 9.59, 13.83], [4.79, 14.38, 13.83], [0.0, 14.38, 13.83], [3.35, 10.68, 14.42], [-8.15, 8.49, 14.42], [-3.35, 5.89, 14.42], [-1.44, 3.7, 14.42], [-5.38, 8.15, 14.93], [5.38, 12.94, 14.93], [-0.59, 6.24, 14.93], [0.59, 11.03, 14.93], [5.89, 10.17, 15.27], [1.09, 13.79, 15.27], [-1.09, 9.0, 15.27], [3.7, 14.97, 15.27], [-2.4, 7.19, 16.23], [-2.4, 2.4, 16.23], [2.4, 11.98, 16.23], [2.4, 16.78, 16.23], [-1.09, 4.21, 17.18], [3.7, 10.17, 17.18], [-3.7, 5.38, 17.18], [-8.49, 9.0, 17.18], [0.59, 15.82, 17.53], [-0.59, 1.44, 17.53], [-4.21, 8.15, 17.53], [4.21, 12.94, 17.53], [1.44, 13.29, 18.04], [3.35, 15.47, 18.04], [-1.44, 8.49, 18.04], [6.24, 10.68, 18.04], [0.0, 14.38, 18.63], [4.79, 14.38, 18.63], [0.0, 9.59, 18.63], [4.79, 9.59, 18.63], [-1.44, 5.89, 19.21], [-3.35, 3.7, 19.21], [1.44, 10.68, 19.21], [-6.24, 8.49, 19.21], [-0.59, 3.35, 19.72], [0.59, 17.73, 19.72], [4.21, 11.03, 19.72], [-4.21, 6.24, 19.72], [1.09, 14.97, 20.07], [-3.7, 9.0, 20.07], [3.7, 13.79, 20.07], [8.49, 10.17, 20.07], [2.36, 12.0, 21.02], [-7.22, 7.25, 21.11], [-2.55, 7.09, 21.16], [7.29, 12.06, 21.13], [-5.82, 9.13, 22.05], [-1.08, 5.28, 21.93], [1.1, 9.99, 21.9], [-3.69, 4.34, 21.94], [5.44, 11.12, 22.38], [-5.36, 6.32, 22.35], [0.47, 12.76, 22.34], [-0.6, 7.97, 22.32], [-3.3, 8.62, 22.95], [8.22, 10.57, 22.95], [3.36, 13.38, 22.74], [1.39, 15.29, 22.77], [4.79, 9.69, 23.42], [0.05, 9.41, 23.36], [4.79, 14.42, 23.41], [-0.03, 14.23, 23.45], [3.34, 10.73, 24.02], [-8.03, 8.33, 23.84], [-3.4, 5.9, 24.11], [-1.51, 3.58, 23.94], [-5.31, 8.3, 24.6], [5.34, 12.96, 24.43], [-0.7, 6.07, 24.48], [0.67, 10.81, 24.45], [5.72, 10.18, 25.04], [1.17, 13.58, 24.8], [-0.9, 8.72, 24.91], [3.64, 15.04, 24.82], [1.56, 11.86, 26.45], [2.36, 16.89, 25.86], [6.55, 12.5, 42.96], [-0.02, 18.51, 42.91], [1.64, 2.65, 42.92], [7.51, 9.62, 41.32], [-0.15, 3.87, 41.32], [-1.12, 1.96, 39.78], [-6.85, 9.61, 39.78], [6.56, 12.5, 38.25], [0.81, 0.99, 38.25], [-0.15, 18.25, 36.72], [1.77, 2.91, 36.72], [7.52, 9.62, 35.19], [-0.15, 3.87, 35.19], [-1.11, 1.95, 33.67], [-6.86, 9.62, 33.67], [6.56, 12.5, 32.14], [0.81, 0.99, 32.14], [-0.19, 18.28, 30.63], [1.76, 2.91, 30.58], [7.55, 9.59, 28.95], [-0.29, 3.66, 29.11], [-1.43, 2.07, 27.39], [-6.79, 9.56, 27.51], [0.7, 1.03, 26.66], [0.8, 10.58, 42.96], [3.81, 7.0, 42.91], [5.47, 10.32, 42.92], [1.76, 7.7, 41.32], [3.68, 11.54, 41.32], [2.71, 9.62, 39.78], [6.57, 7.69, 39.78], [0.81, 10.58, 38.25], [4.64, 8.66, 38.25], [3.68, 6.74, 36.72], [5.6, 10.58, 36.72], [1.77, 7.7, 35.19], [3.68, 11.54, 35.19], [2.72, 9.62, 33.67], [6.56, 7.7, 33.67], [0.81, 10.58, 32.14], [4.64, 8.66, 32.14], [3.71, 6.73, 30.57], [5.68, 10.52, 30.64], [1.76, 7.79, 29.2], [3.81, 11.66, 29.25], [2.8, 9.7, 27.59], [6.89, 7.53, 27.41], [4.99, 8.88, 26.6], [-1.12, 16.34, 42.96], [1.89, 12.76, 42.91], [-6.03, 6.49, 42.92], [-0.16, 13.45, 41.32], [1.77, 17.29, 41.32], [0.79, 15.38, 39.78], [4.65, 13.45, 39.78], [-1.11, 16.33, 38.25], [2.72, 14.41, 38.25], [1.77, 12.5, 36.72], [-5.9, 6.74, 36.72], [-0.15, 13.46, 35.19], [1.77, 17.29, 35.19], [0.81, 15.37, 33.67], [4.64, 13.46, 33.67], [-1.11, 16.33, 32.14], [2.72, 14.41, 32.14], [1.73, 12.5, 30.59], [-5.88, 6.73, 30.61], [-0.25, 13.38, 29.04], [1.75, 17.34, 29.17], [0.59, 15.53, 27.56], [4.91, 13.28, 27.54], [2.76, 14.39, 27.16], [2.72, 4.83, 42.96], [-3.86, 10.84, 42.91], [-2.2, 14.16, 42.92], [-5.91, 11.54, 41.32], [5.6, 5.78, 41.32], [-4.96, 13.46, 39.78], [-1.1, 11.53, 39.78], [2.72, 4.83, 38.25], [-3.03, 12.5, 38.25], [-3.99, 10.58, 36.72], [-2.07, 14.41, 36.72], [-5.9, 11.54, 35.19], [5.6, 5.79, 35.19], [-4.95, 13.46, 33.67], [-1.11, 11.54, 33.67], [2.72, 4.83, 32.14], [-3.03, 12.5, 32.14], [-3.93, 10.53, 30.63], [-2.07, 14.42, 30.62], [-5.87, 11.48, 29.15], [5.68, 5.86, 29.01], [-4.8, 13.32, 27.64], [-1.05, 11.46, 27.41], [-3.09, 12.19, 26.02], [-4.95, 8.67, 42.96], [-1.94, 5.09, 42.91], [-0.28, 8.4, 42.92], [-3.99, 5.78, 41.32], [-2.07, 9.62, 41.32], [-3.04, 7.71, 39.78], [0.82, 5.78, 39.78], [-4.95, 8.66, 38.25], [-1.11, 6.74, 38.25], [-2.07, 4.83, 36.72], [-0.15, 8.66, 36.72], [-3.99, 5.79, 35.19], [-2.07, 9.62, 35.19], [-3.03, 7.7, 33.67], [0.81, 5.79, 33.67], [-4.95, 8.66, 32.14], [-1.11, 6.74, 32.14], [-2.09, 4.84, 30.62], [-0.22, 8.72, 30.61], [-3.96, 5.8, 29.01], [-2.13, 9.53, 28.94], [-3.39, 7.81, 27.4], [0.48, 5.97, 27.71], [-1.35, 7.03, 26.18]], "largest_force_eV_per_A": 0.121}, "notes_on_the_results": {"warnings": ["AgSbF₆'s bare levels, and so the dipole, are those of its partly filled plane, and may be far from a real surface's. So may the line-up, where the crystals hardly bond.", "ZnTe's bare levels, and so the dipole, are those of its partly filled plane, and may be far from a real surface's. So may the line-up, where the crystals hardly bond.", "The joined cell has rearranged, moving an atom of Ag in AgSbF₆ by 2.3 Å, and another search could end elsewhere.", "Alone, the slab of ZnTe has rearranged, moving an atom of Zn by 1.4 Å. Its bare levels are that slab's, and the work is measured against it.", "AgSbF₆ relaxed to a volume 6% under that of the measured structure from which it started."]}, "run_times": ["structure search with the learned potential PET-MAD and D3 (376 atoms): 2,205 s on 16 vCPUs (AMD EPYC).", "r²SCAN+rVV10 potentials and edges of a bulk crystal in our DFT code, 2 runs (2 to 32 atoms): 4 to 9 s each on 16 vCPUs (AMD EPYC).", "HSE06 band edges of a bulk crystal in our DFT code (32 atoms): 10 s on 60 vCPUs (AMD EPYC).", "HSE06 band edges of a bulk crystal in our DFT code (2 atoms): 26 s on 16 vCPUs (Intel Xeon).", "r²SCAN+rVV10 relaxation of a slab in our DFT code, 2 runs (376 atoms): 652 to 2,121 s each on 60 vCPUs (AMD EPYC, Intel Xeon).", "r²SCAN+rVV10 single point of a slab in our DFT code, 2 runs (376 atoms): 501 to 779 s each on 60 vCPUs (Intel Xeon).", "r²SCAN+rVV10 relaxation of a slab in our DFT code, 3 runs (120 to 256 atoms): 137 to 725 s each on 16 vCPUs (AMD EPYC, Intel Xeon).", "r²SCAN+rVV10 single point of a slab in our DFT code, 3 runs (120 to 256 atoms): 140 to 320 s each on 16 vCPUs (AMD EPYC, Intel Xeon)."]}